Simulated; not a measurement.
{"formula": "Rb3ZnCl5", "space_group": "I4/mcm", "property": "refractive index and optical absorption", "method": {"name": "r²SCAN+rVV10 by independent particles, moved to HSE06's gap, without excitons, local fields, phonons or spin–orbit coupling", "program": "dft", "known_error": "In our tests on 54 crystals with direct gaps over 1.2 eV, it missed the refractive index measured below the gap by 3% on average, while Abbe numbers were about a quarter too high, and absorption near the edge was often only half the measured."}, "notes": ["The onsets rest on HSE06's gap, which is too narrow in such halides, and leave out excitons, which lower a real edge and so take back part of that error. In our tests on five, that gap lay from 1.5 eV under the measured edge of absorption to 0.3 above it.", "The remaining notes are on the crystal's structure and ground state.", "The gap of a halide in r²SCAN+rVV10 is typically 25 to 35% too narrow, by our tests."], "values": {"refractive_index_at_long_wavelengths": 1.63, "electronic_permittivity": 2.67, "refractive_index_at_589_nm": 1.65, "birefringence_at_long_wavelengths": 0.004, "birefringence_at_589_nm": 0.004, "abbe_number": 50, "onset_of_direct_absorption_at_1_per_μm_eV": 5.87, "onset_above_band_gap_eV": 0.11, "onset_of_direct_absorption_at_10_per_μm_eV": 6.94, "direct_absorption_at_589_nm_per_μm": 0, "efficiency_of_an_ideal_solar_cell_0.5_μm_thick_by_direct_absorption_percent": 0.0}, "structure": {"cell": {"a": 8.656, "c": 14.056}, "sites": [["Rb", "4a", 0, 0, 0.25], ["Rb", "8h", 0.159, 0.659, 0], ["Zn", "4b", 0, 0.5, 0.25], ["Cl", "4c", 0, 0, 0], ["Cl", "16l", 0.1469, 0.6469, 0.3467]], "relaxed_in": "r²SCAN+rVV10", "starting_structure": "a calculated one from the Alexandria database"}, "ground_state": {"method": "r²SCAN+rVV10", "program": "dft", "energy_above_hull_meV_per_atom": 0, "magnetic_order": "none"}, "notes_on_the_results": {"notes": ["Every transition is moved up by 0.82 eV, which makes the least direct gap 5.81 eV, as in HSE06. The band gap in HSE06 is 5.76 eV, and without phonons nothing is absorbed between the two.", "The transition across r²SCAN+rVV10's least direct gap, at Γ, is allowed: its Kane energy 2|p|²/m is 1.69 eV, as a mean over polarisations (2.5 across c and 0.00 along c). That is summed over the 2 transitions within about 0.03 eV of the lowest.", "The polarisations' onsets lie close together: their spread, from where one reaches 1 per μm to where all do, is 0.06 eV.", "Up to 13 eV, the mean ε₂, smoothed by 0.1 eV, has peaks of 2.0 at 8.1 eV, 4.6 at 9.3 eV and 3.9 at 10.2 eV."]}, "run_times": {"this_property": ["HSE06 single point with band energies (18 atoms, 16 k-points, bands at 3 k-points): 37 s on 16 vCPUs (Intel Xeon).", "r²SCAN+rVV10 single point with independent-particle optics (18 atoms, 32 k-points, 167 bands, k·p interpolation between the k-points): 80 s on 4 vCPUs (Intel Xeon).", "r²SCAN+rVV10 single point with independent-particle optics (18 atoms, 32 k-points, 1 k-point for the optics, 51 empty bands): 61 s on 4 vCPUs (Intel Xeon).", "Together these used 19 vCPU-minutes."]}}